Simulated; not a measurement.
{"formula": "K2In2B2P4O16(OH)2", "space_group": "P-1", "property": "spin–orbit splittings at the band edges", "method": {"name": "r²SCAN with spin–orbit coupling", "program": "dft", "known_error": "In our tests on 11 semiconductors with no atom heavier than tellurium, r²SCAN's split-off energies were typically 5% under the measured ones (in Carrier and Wei, arXiv:cond-mat/0403409), while its gaps are usually too narrow, and its spin splittings have had only one test against measurement (Sakano et al., arXiv:1205.3005)."}, "notes": ["The bands, and so the gap, were made self-consistent with spin–orbit coupling, with no atom moved.", "The crystal has an inversion, which with time reversal keeps every level twofold, so no band's spins are split.", "Coordinates of k are in the reciprocal axes of the conventional cell.", "The remaining notes are on the crystal's structure and ground state.", "The gap in r²SCAN is typically 20 to 30% too narrow, by our tests."], "values": {"r²SCAN_gap_without_the_coupling_eV": 5.12, "r²SCAN_gap_with_the_coupling_eV": 5.12, "valence_top_at": "zone-boundary point k = (0, 0.5, 0)", "conduction_bottom_at": "Γ", "valence_spin_splitting_meV": 0, "valence_spin_splitting_coefficient_α_eV_Å": 0, "conduction_spin_splitting_meV": 0, "conduction_spin_splitting_coefficient_α_eV_Å": 0}, "structure": {"cell": {"a": 5.273, "b": 8.216, "c": 8.475, "alpha": 88.57, "beta": 79.77, "gamma": 87.03}, "sites": [["K", "2i", 0.2207, 0.3252, 0.1127], ["In", "2i", 0.2245, 0.8071, 0.2001], ["H", "2i", 0.0686, 0.8648, 0.5227], ["B", "2i", 0.3927, 0.7347, 0.5572], ["P", "2i", 0.282, 0.9332, 0.8118], ["P", "2i", 0.3058, 0.4254, 0.6981], ["O", "2i", 0.0229, 0.9785, 0.7578], ["O", "2i", 0.0583, 0.3699, 0.7996], ["O", "2i", 0.2392, 0.8058, 0.9481], ["O", "2i", 0.2205, 0.8157, 0.4569], ["O", "2i", 0.2449, 0.6045, 0.6496], ["O", "2i", 0.3689, 0.3239, 0.5423], ["O", "2i", 0.4129, 0.0811, 0.8557], ["O", "2i", 0.4694, 0.5853, 0.2108], ["O", "2i", 0.4669, 0.849, 0.6682]], "relaxed_in": "r²SCAN", "starting_structure": "a calculated one from the Materials Project"}, "ground_state": {"method": "r²SCAN", "program": "dft", "energy_above_hull_meV_per_atom": 0, "magnetic_order": "none"}, "notes_on_the_results": {"notes": ["Without the coupling, neither edge is a threefold level that lies clear of the other bands, so no split-off energy is given."]}, "run_times": {"this_property": ["r²SCAN+SOC single point with band energies (30 atoms, 32 k-points, with a search for the band edges over many further k-points): 34 s on 16 vCPUs (AMD EPYC)."]}}